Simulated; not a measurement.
{"formula": "Ba4Bi3", "space_group": "I-43d", "property": "phonon-limited electrical resistivity", "method": {"name": "An attempt at harmonic phonons and their coupling to the electrons by linear response in PBEsol, with spin–orbit coupling, and then at the Boltzmann equation, whose result our own script scales to the converged plasma energy", "program": "dft"}, "notes": ["The second relaxation and the linear response have no dispersion forces.", "The second relaxation has no spin–orbit coupling.", "It's in PBEsol since we don't run r²SCAN's linear response with spin–orbit coupling.", "The remaining notes are on the crystal's structure and ground state.", "A real form can lie above another if it is made at high pressure or temperature. DFT can also misrank two forms, as r²SCAN puts rutile above anatase, and hcp Co above bcc."], "caution": "Some of these results are doubtful; see the notes after them.", "values": {"resistivity_300K_microohm_cm": null}, "structure": {"cell": {"a": 10.593}, "sites": [["Ba", "16c", 0.0734, 0.0734, 0.0734], ["Bi", "12a", 0.375, 0, 0.25]], "relaxed_in": "r²SCAN+rVV10", "starting_structure": "a measured one from the Crystallography Open Database"}, "ground_state": {"method": "r²SCAN+rVV10", "program": "dft", "energy_above_hull_meV_per_atom": 22, "magnetic_order": "none"}, "notes_on_the_results": {"notes": ["No value is given. It is a semimetal or a poor metal, with a plasma energy of 1.2 eV in PBEsol, whose few carriers depend too much on the functional and the mesh.", "The run's numbers follow all the same. They may be far off.", "The DFT code relaxed the crystal again in PBEsol, where its volume is 2.9% smaller. Linear response gave its harmonic phonons and their coupling to the electrons, with spin–orbit coupling, on a mesh that stands for a supercell 18 Å wide. The electrons' smearing of 0.4 eV, with which the phonons were calculated, can hide a weak charge-density wave. For the sums over the Fermi surface, the phonons and their coupling were interpolated onto a much denser mesh.", "By the Boltzmann equation, phonons give a perfect crystal 217 μΩ cm at 300 K.", "Carriers, in PBEsol: a plasma energy of 1.19 eV, 0.46 states per eV per atom at the Fermi level, and a root mean square speed of 0.22 × 10⁶ m/s. The density of states is averaged over much less than 0.1 eV, and a mean over that range differs from it.", "Scattering: λ = 0.21, and λ_tr = 0.22 with each collision counted by how much it turns the current. Half of λ_tr comes from phonons under 6.9 meV. The lifetime, by Drude's formula, is 15.9 fs.", "In μΩ cm, the resistivity is 1207 λ_tr over the square of the plasma energy in eV, times 0.99 for how fully 300 K excites the phonons, and times 1.16 for the rest: the current favours the states that scatter least, and the bands change within kT of the Fermi level. With only the temperature and the phonons' excitation changed, as in Ziman's formula, it rises by 0.338% per K at 300 K, and falls to 50.0 μΩ cm at 77 K, where that formula errs high. Half of the resistivity at 77 K comes from phonons under 6.8 meV.", "The mean free path, weighted by the current, is 5.21 nm. A square wire 8 nm wide along an edge of the cubic cell would have 327 μΩ cm, if its walls scatter every electron diffusely. Wires in other directions may differ: in our two tests on cubic metals, they gave up to 7% more in NiAl, and about twice as much in ReO₃.", "By Drude's formula, the resistivity is scaled from the plasma energy on the Fermi surface's mesh to the converged one. The mean free path isn't scaled, and its change with the mesh isn't given. With an eighth of the points on the mesh for the Fermi surface, the resistivity comes out within 1%, and the wire's differs by under 1%. The density of states on the mesh for the Fermi surface is 10% below the converged one, so λ is probably about as much too low. The figure that is given for the states at the Fermi level is the converged one, and not the mesh's. The phonons' own mesh wasn't refined.", "The remaining notes are on the crystal's structure and ground state.", "The crystal lies 22 meV per atom above another structure of this formula, one built by analogy with a form of Ba₄P₃, in space group Pbam.", "Spin–orbit coupling takes the ground state's density of states at the Fermi level from 1.05 to 0.56 per eV per atom. So large a change may come from a sharp peak, and is then unreliable."], "on_the_method": {"known_error": "In our tests on 16 heavy metals it gave 0.6 to 1.3 times the measured resistivities, and typically 0.85 times. Those runs had passed the checks that this one failed."}}, "run_times": {"this_property": ["PBEsol single point (14 atoms, 3×3×3 k-mesh): 9 s on 4 vCPUs (AMD EPYC).", "PBEsol relaxation (14 atoms, 4×4×4 k-mesh, 5 steps): 21 s on 4 vCPUs (AMD EPYC).", "PBEsol relaxation (14 atoms, 6×6×6 k-mesh, 2 steps): 10 s on 16 vCPUs (AMD EPYC).", "PBEsol+SOC DFPT electron–phonon coupling with its ground state, Boltzmann resistivity and Eliashberg equations (14 atoms, 4×4×4 k-mesh, 2×2×2 q-mesh, 10×10×10 fine k- and q-mesh): 51 min on 60 vCPUs (Intel Xeon).", "Together these used 51 vCPU-hours."]}}